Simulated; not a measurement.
{"formula": "Pd2CuSn", "space_group": "Pmma", "property": "electric field gradients and quadrupole couplings", "method": {"name": "r²SCAN", "program": "our DFT code", "known_error": "In our tests on 74 crystals, 83 quadrupole couplings of various elements lay typically 10% from the measured ones, and within 25% four times in five, though small ones can be far off."}, "notes": ["The gradients are for atoms at rest. Vzz is the tensor's principal value of largest size. A coupling is the size of eQVzz/h, for the isotope's tabulated quadrupole moment Q (Stone, IAEA, INDC(NDS)-0833, 2021). A site's number counts its element's sites in the structure's order.", "Spin–orbit coupling is left out, which can move the gradients at and beside Sn. In our tests it moved some heavy elements' by next to nothing, and Bi's in Bi₂Se₃ by over half."], "caution": "Some of these results are doubtful; see the notes after them.", "values": {"sites": {"Pd1": {"Vzz_1e21_V_per_m2": -9.62, "asymmetry": 0.05, "isotope": "105Pd", "quadrupole_coupling_size_MHz": 153, "highest_NQR_line_MHz": 46.0}, "Pd2": {"Vzz_1e21_V_per_m2": -7.97, "asymmetry": 0.19, "isotope": "105Pd", "quadrupole_coupling_size_MHz": 127, "highest_NQR_line_MHz": 37.9}, "Pd3": {"Vzz_1e21_V_per_m2": -7.12, "asymmetry": 0.04, "isotope": "105Pd", "quadrupole_coupling_size_MHz": 114, "highest_NQR_line_MHz": 34.1}, "Cu1": {"Vzz_1e21_V_per_m2": -4.74, "asymmetry": 0.1, "Vzz_axis": "along c", "isotope": "63Cu", "quadrupole_coupling_size_MHz": 25.2, "highest_NQR_line_MHz": 12.6}, "Cu2": {"Vzz_1e21_V_per_m2": -4.84, "asymmetry": 0.33, "Vzz_axis": "along b", "isotope": "63Cu", "quadrupole_coupling_size_MHz": 25.7, "highest_NQR_line_MHz": 13.1}, "Sn1": {"Vzz_1e21_V_per_m2": 4.14, "asymmetry": 0.09}, "Sn2": {"Vzz_1e21_V_per_m2": -7.7, "asymmetry": 0.89}}}, "structure": {"cell": {"a": 7.859, "b": 3.924, "c": 7.983}, "sites": [["Pd", "2e", 0.25, 0, 0.0026], ["Pd", "2f", 0.25, 0.5, 0.261], ["Pd", "4i", 0.0134, 0, 0.7383], ["Cu", "2e", 0.25, 0, 0.4953], ["Cu", "2f", 0.25, 0.5, 0.7466], ["Sn", "2b", 0, 0.5, 0], ["Sn", "2d", 0, 0.5, 0.5]], "relaxed_in": "r²SCAN", "starting_structure": "a calculated one from the Materials Cloud three-dimensional crystals database, as copied in the data set Massive Atomic Diversity"}, "ground_state": {"method": "r²SCAN", "program": "our DFT code", "energy_above_hull_meV_per_atom": 73, "magnetic_order": "none"}, "notes_on_the_results": {"notes": ["By Löwdin's projections, Cu1's d orbitals hold 9.76 electrons, and dxy + dx²−y² − (dxz + dyz)/2 − dz² is −0.03, with z along the axis of Vzz; Cu2's d orbitals hold 9.76 electrons, and dxy + dx²−y² − (dxz + dyz)/2 − dz² is −0.03, with z along the axis of Vzz. These counts move charge from anions to cations, so they compare only between sites with like neighbours, and to about 0.03 electron. A positive imbalance makes Vzz more positive, but uneven p orbitals, which aren't counted, often outweigh it.", "The gradient at Pd1, Pd2 and Pd3 is what is left of large parts that cancel. In our repeats of gradients over 0.3 × 10²¹ V/m² that passed our other checks, our DFT code's and VASP's sizes differed by over a quarter at 3 of 36 sites of Pd and 12 of 55 of Pt.", "At Pd1, Pd2, Pd3, Sn1 and Sn2, a coarser mesh of k-points may change the gradient by up to a quarter, or by 0.04 × 10²¹ V/m² where it is small.", "Where the asymmetry is near 1, Vzz's sign and axis say little.", "The remaining notes are on the crystal's structure and ground state.", "Another structure of this formula, one from Alexandria in space group Pmmn, lies 63 meV per atom below the crystal."]}, "run_times": {"this_property": ["Our DFT code, r²SCAN single point with electric field gradients, 2 runs (16 atoms): 21 s (400 k-points) and 38 s (784 k-points) on 16 vCPUs (AMD EPYC).", "Our DFT code, r²SCAN single point (16 atoms, 350 k-points): 29 s on 16 vCPUs (AMD EPYC).", "Together these used 23 vCPU-minutes."]}}